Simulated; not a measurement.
{"formula": "Cs5TlCl6", "space_group": "C2/m", "property": "lattice thermal conductivity", "of": {"temperature_K": 600}, "method": {"name": "the phonons' Boltzmann equation with three-phonon, four-phonon and isotope scattering, and wave-like tunnelling between branches, on forces from r²SCAN+rVV10", "program": "The DFT code, phono3py 4.13 and FourPhonon 1.3, with our own scripts for the force constants", "known_error": "In our tests near 300 K, some in PBEsol, crystals that were too anharmonic for this method or had imaginary modes came out at 0.3 to 4 times the measured value."}, "notes": ["The crystal is taken as perfectly ordered, and any mixing of its elements on one kind of site, as in a solid solution, would usually lower the conductivity, and greatly if their masses differ widely.", "An element's sites are numbered in the order in which the structure lists them.", "Wavevectors q are in the reciprocal axes of the conventional cell. After ≡ comes the shortest equivalent one.", "The vibrations are calculated without spin–orbit coupling, which can shift them with such heavy atoms.", "The remaining notes are on the crystal's structure and ground state.", "Without spin–orbit coupling, the gap in r²SCAN+rVV10 of a halide of Tl or Pb is typically about 10% too narrow.", "With spin–orbit coupling a gap in r²SCAN+rVV10 is usually too narrow, so it needn't be nearer the real one than the gap without."], "caution": "Some of these results are doubtful; see the notes after them.", "structure": {"cell": {"a": 8.364, "b": 14.477, "c": 8.352, "beta": 109.53}, "sites": [["Cs", "2a", 0, 0, 0], ["Cs", "4g", 0, 0.3303, 0], ["Cs", "4h", 0, 0.1657, 0.5], ["Tl", "2d", 0, 0.5, 0.5], ["Cl", "4i", 0.2633, 0, 0.7444], ["Cl", "8j", 0.2394, 0.3406, 0.7409]], "relaxed_in": "r²SCAN+rVV10", "starting_structure": "a calculated one from the Alexandria database"}, "values": {"conductivity_W_per_m_K": null}, "ground_state": {"method": "r²SCAN+rVV10", "program": "dft", "energy_above_hull_meV_per_atom": 44, "magnetic_order": "none"}, "notes_on_the_results": {"notes": ["The conductivity isn't settled, since in displacements as large as thermal motion's at 600 K the cubic forces are 57.8% of the harmonic ones, and we trust force constants of the lattice at rest only up to 30%. The fitted force constants give no imaginary phonon.", "Its phonons' widths are on average 37.1% of their frequencies, counting none as over 100%, where we trust this perturbation theory only up to 8%. Without four-phonon scattering, whose calculated rates are unsure once they are so high, the mean width would be 14.1%. The solution itself came to 0.42 W/(m K), as a mean over directions. That and the figures below may be far off, and count as no values. In our tests, crystals that were too anharmonic mostly came out at 0.4 to 0.9 times their measured conductivities, but CuI at 4 times. The force constants were fitted to the forces in 118 randomly displaced supercells, with Born charges found by perturbation theory with r²SCAN.", "By direction, the solution came to 0.42 W/(m K) along a, 0.41 along b and 0.42 along c.", "The heat capacity is 1.04 MJ/(m³ K). In displacements as large as classical thermal motion's, the cubic forces are 58% of the harmonic ones. The strongest bonds set that figure, which says little of a loosely held atom. Over all the modes, most of which carry little heat, the phonons' widths are on average 37.1% of their frequencies, and would be 14.1% without four-phonon scattering. Four-phonon collisions make 36% of the scattering of those that carry the heat.", "Half of the heat is carried by phonons below 22 cm⁻¹, and nine tenths below 51, in a spectrum that reaches 164 and whose widest gap runs from 101 to 118. Half is carried by free paths of over 3.6 nm, in modes that hold 2.4% of the heat capacity. Half is carried by phonons that are faster than 1.5 km/s, and half by those that live longer than 2.1 ps. These medians follow whichever modes still carry the heat, so more scattering can raise them.", "By frequency, in steps of 10 cm⁻¹ from zero, the shares of the heat are 10, 34, 31, 8, 7 and 6%, with 5% above 60. By branch, counted from the lowest at each wavevector, the first 6 carry 32, 24, 13, 6, 4 and 2%, and the other 30 together 19%.", "These are the 8 modes with the largest shares of the heat on this mesh of 810 wavevectors, each with its number of equivalent wavevectors, its frequency, speed and lifetime, and their joint share: branch 2 at q = (0, 1/5, 1/9), ×4, 10 cm⁻¹, 2.8 km/s, 5.8 ps, 1.3%; branch 2 at q = (1/9, 1/5, 0), ×4, 10 cm⁻¹, 2.8 km/s, 5.8 ps, 1.3%; branch 1 at q = (0, 1/5, 1/9), ×4, 6 cm⁻¹, 1.3 km/s, 25 ps, 1.2%; branch 1 at q = (1/9, 1/5, 0), ×4, 5 cm⁻¹, 1.3 km/s, 21 ps, 1.1%; branch 3 at q = (0, 0, 1/9), ×2, 11 cm⁻¹, 2.3 km/s, 12 ps, 1.1%; branch 2 at q = (1/9, 1/5, 1/9), ×4, 10 cm⁻¹, 2.3 km/s, 7.8 ps, 1.0%; branch 3 at q = (1/9, 0, 0), ×2, 11 cm⁻¹, 2.3 km/s, 11 ps, 1.0%; branch 1 at q = (0, 1/5, 0), ×2, 4 cm⁻¹, 0.85 km/s, 71 ps, 0.9%. The modes nearest Γ also stand for the longer waves that the mesh misses, so their shares, and those of the lowest frequencies, depend on the mesh. The four-phonon rates are sampled at random, so the lifetime and share of a mode that is scattered mostly that way can be far off.", "It would be 41% higher without four-phonon scattering, the same with one isotope of each element, and the same by relaxation times. Tunnelling between modes gives 45% of it, or 0.19 W/(m K), which is left out of the shares of the heat above. Our own correction for the longest sound waves, which phono3py's mesh samples poorly, gives 3% of the conductivity. In grains of 100 nm, whose walls scatter every phonon, it is 0.40 W/(m K), or 95% as much. That includes 0.19 W/(m K) of tunnelling, which was calculated again with the walls' scattering added to the modes' widths. Of the heat in those grains, tunnelling aside, half is carried below 23 cm⁻¹ and nine tenths below 51, and the lowest three branches carry 67%. With tunnelling, the conductivity within such a grain is 0.40 W/(m K) along a, 0.40 along b and 0.41 along c. Tunnelling isn't calculated again for the mean values without four-phonon scattering and with one isotope of each element, but is held at 0.19 W/(m K).", "By the fitted force constants, the lowest optical mode at Γ is 34 cm⁻¹, with 64% of its kinetic energy on Cs (47% on Cs1), 22% on Cl (16% on Cl1) and 14% on Tl; and the lowest mode of the waves that double the cell, at the zone-boundary point q = (1, 0, 0) ≡ (0, 1, 0), is 18 cm⁻¹, with 51% of its kinetic energy on Cs (29% on Cs1 and 11% on Cs2), 27% on Tl and 22% on Cl (16% on Cl1). Under 40 cm⁻¹ the fit can be off by tens of cm⁻¹, and can hide a weak instability. A mode can be low because its atoms are heavy, so these shares needn't show which atom is held most loosely.", "At 600 K its phonons are strongly damped. Heat then also shifts their frequencies, which is left out, and can change the value by a third or more.", "A separate calculation of its harmonic spectrum, by frozen waves, found no imaginary mode at its own wavevectors."]}, "run_times": {"this_property": ["Drawing of randomly displaced supercells: 1 s on 4 vCPUs (AMD EPYC).", "r²SCAN+rVV10 single point, 118 runs: from 4 s (48 atoms, 2 k-points) to 20 s (60 atoms, 4 k-points) on 16 vCPUs, summing to 16 min.", "r²SCAN+rVV10 single point, 4 runs: from 8 s (36 atoms, 2 k-points) to 11 s (60 atoms, 1 k-point) on 4 vCPUs (AMD EPYC), summing to 39 s.", "r²SCAN DFPT permittivity and Born charges with their ground state (12 atoms, 3×3×3 k-mesh, further k-points of its own for the field's response): 23 s on 16 vCPUs (Intel Xeon).", "phono3py and FourPhonon, phonon Boltzmann transport with three-phonon scattering and randomly sampled four-phonon processes, after a fit of force constants to given forces (12 atoms, 810 three-phonon q-points): 6.7 min on 16 vCPUs (Intel Xeon).", "Together these used 6.2 vCPU-hours."]}}